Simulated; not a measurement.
{"formula": "Na2LiTiCl6", "space_group": "P1", "property": "band gap", "method": {"name": "HSE06, without phonons or spin–orbit coupling", "program": "dft", "known_error": "In our tests on 44 magnetic insulators of 3d metals, HSE06 missed the measured gap, mostly an edge of absorption, by 0.7 eV on average, and was usually too wide."}, "notes": ["The least direct gap is taken within one spin.", "HSE06's band edges were sought on its k-mesh, at points where the ground state's bands lie at or near their edges, and where its own levels pointed to a narrower gap. So a place that symmetry doesn't fix is usually taken from those bands, and is only rough.", "Excitations within a partly filled d shell can absorb light far below this gap.", "Coordinates of k are in the reciprocal axes of the conventional cell.", "The remaining notes are on the crystal's structure and ground state.", "r²SCAN+U can choose the wrong magnetic order, or give one to a crystal that really has none.", "A U can give moments to a compound with one d electron that really has none, as it does the metal SrVO₃, and VO₂, whose ions really pair.", "With a U, an order of the d orbitals can distort a crystal far more than it really does."], "caution": "The crystal's structure or ground state is in some doubt; see the notes after the results.", "structure": {"cell": {"a": 6.665, "b": 6.669, "c": 6.976, "alpha": 61.63, "beta": 61.74, "gamma": 60.23}, "sites": [["Na", "1a", 0, 0, 0], ["Na", "1a", 0.494, 0.4877, 0.5257], ["Li", "1a", 0.2117, 0.2064, 0.3727], ["Ti", "1a", 0.6978, 0.6951, 0.9085], ["Cl", "1a", 0.0478, 0.822, 0.6763], ["Cl", "1a", 0.3412, 0.5715, 0.1624], ["Cl", "1a", 0.4469, 0.0485, 0.6754], ["Cl", "1a", 0.5708, 0.9232, 0.1641], ["Cl", "1a", 0.8286, 0.4488, 0.6753], ["Cl", "1a", 0.9264, 0.3367, 0.1665]], "relaxed_in": "r²SCAN+U (U = 1.4 eV on Ti)", "starting_structure": "a calculated one from the Alexandria database"}, "values": {"band_gap_eV": 2.76, "gap_type": "indirect, but nearly direct", "valence_top_at": "near k = (0.35, 0.33, 0.64)", "conduction_bottom_at": "zone-boundary point k = (0.5, 0.5, 0.5)", "least_direct_gap_eV": 2.78, "least_direct_gap_at": "zone-boundary point k = (0.5, 0.5, 0.5)", "sizes_of_the_largest_moments_within_atomic_spheres_μB": {"Ti": 0.83}}, "ground_state": {"method": "r²SCAN+U", "program": "dft", "energy_above_hull_meV_per_atom": 13, "band_gap_eV": 1.77, "magnetic_order": "ferromagnetic", "kind_of_order_is_decided_in_this_method": false}, "notes_on_the_results": {"notes": ["Both edges belong to the majority spin.", "The remaining notes are on the crystal's structure and ground state.", "The crystal's structure is within 0.1 Å of space group R3.", "The crystal's relaxation began in space group R3 with 10 atoms in the primitive cell, and didn't keep that symmetry.", "The magnetic order is undecided, since the lowest states are too close to rank with confidence.", "The gap depends on the order: in r²SCAN+U and on the same k-points, another state, with opposed spins and no net moment, has a gap that is 0.08 eV wider."]}, "run_times": {"this_property": ["HSE06 single point with band energies (10 atoms, 36 k-points, bands at 7 k-points, spin-polarised): 55 s on 16 vCPUs (Intel Xeon)."]}}